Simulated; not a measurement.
{"formula": "Hg3Po2Br2", "space_group": "I2_13", "property": "electric field gradients and quadrupole couplings", "method": {"name": "r²SCAN+rVV10", "program": "dft", "known_error": "These runs use's own PAW data, which differ from the ground state's."}, "notes": ["The gradients are for atoms at rest. Vzz is the tensor's principal value of largest size. A coupling is the size of eQVzz/h, for the isotope's tabulated quadrupole moment Q (Stone, IAEA, INDC(NDS)-0833, 2021).", "Spin–orbit coupling is left out, which can move the gradients at and beside Hg and Po. In our tests it moved some heavy elements' by next to nothing, and Bi's in Bi₂Se₃ by over half.", "We haven't compared a gradient at Hg and Po with measurement, so the known error doesn't cover it.", "The remaining notes are on the crystal's structure and ground state.", "Nearly all the compounds of Po from which the hull is built are copies of like elements' compounds, so a missing competing phase is likelier than usual.", "Without spin–orbit coupling, the gap in r²SCAN+rVV10 of a compound of Pb, Bi or Po can be far wider than the real one, as it is in PbTe and Bi₂Te₃.", "With spin–orbit coupling a gap in r²SCAN+rVV10 is usually too narrow, so it needn't be nearer the real one than the gap without."], "values": {"sites": {"Hg": {"Vzz_1e21_V_per_m2": -46.2, "asymmetry": 0.25, "Vzz_axis": "towards a neighbouring Po", "isotope": "201Hg", "quadrupole_coupling_size_MHz": 433, "highest_NQR_line_MHz": 219}, "Po": {"Vzz_1e21_V_per_m2": -8.41, "asymmetry": 0.0}, "Br": {"Vzz_1e21_V_per_m2": -5.62, "asymmetry": 0.0, "isotope": "79Br", "quadrupole_coupling_size_MHz": 42.0, "highest_NQR_line_MHz": 21.0}}}, "structure": {"cell": {"a": 9.669}, "sites": [["Hg", "12b", 0.3077, 0, 0.25], ["Po", "8a", 0.2852, 0.2852, 0.2852], ["Br", "8a", 0.0204, 0.0204, 0.0204]], "relaxed_in": "r²SCAN+rVV10", "starting_structure": "a guess, made by putting other elements into another crystal's structure, with its cell estimated from like compounds, by learned potentials and a fit to DFT's volumes"}, "ground_state": {"method": "r²SCAN+rVV10", "program": "dft", "energy_above_hull_meV_per_atom": 0, "magnetic_order": "none"}, "run_times": {"this_property": ["r²SCAN+rVV10 single point with electric field gradients (14 atoms, 5×5×5 k-mesh): 25 s on 4 vCPUs (Intel Xeon)."]}}